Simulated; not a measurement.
{"formula": "HfMnPt6", "space_group": "P4/mmm", "property": "orbital make-up of the electronic states", "method": {"name": "r²SCAN, with Löwdin's projections of the states", "program": "our DFT code", "known_error": "In our tests on 61 crystals, our DFT code and VASP agreed within 0.05 eV on a centre and 1 point on a share nine times in ten, but another choice of orbitals often changes a share by 10 to 60% of itself, and typically moves a centre by 0.1 eV, or by 0.3 for an early metal's d and 0.7 for a metal's p."}, "notes": ["Our DFT code projects the states on free atoms' orbitals, made orthogonal by Löwdin's method, and our own script averages over energy, so counts and shares are approximate.", "A shell's centre is the mean energy of the middle 80% of its filled states, over all its element's atoms, and its marks are the means around their 10% and 90% points. Its count includes its share of the bonds, so a formally empty shell has one too.", "Energies are from the Fermi level, and states are counted down to −12 eV, or −17 for Hf 5d. A shell may have gaps between its marks, so its centre is a mean and needn't be a level. Weight in a distant band can pull a mark far out, and the centre too.", "Densities of states are of both spins, and are converged to about 5%, except beside narrow peaks and in dips. Those at the Fermi level are averaged over about 0.1 eV, so beside a steep edge they take in its tail.", "The rest of the states lies in shells that aren't named, such as most elements' outer s, or in no orbital, as between the atoms. Most metals' empty p shells aren't projected on, so their neighbours' counts and shares take in part of that weight.", "These states are calculated without spin–orbit coupling, which would split Hf 5d and Pt 5d.", "The remaining notes are on the crystal's structure and ground state.", "r²SCAN can give a metal moments that are too large, or that the real one lacks, and can choose the wrong order."], "structure": {"cell": {"a": 3.968, "c": 7.897}, "sites": [["Hf", "1a", 0, 0, 0], ["Mn", "1b", 0, 0, 0.5], ["Pt", "1c", 0.5, 0.5, 0], ["Pt", "1d", 0.5, 0.5, 0.5], ["Pt", "4i", 0, 0.5, 0.2526]], "relaxed_in": "r²SCAN", "starting_structure": "a calculated one from the Alexandria database"}, "values": {"filled_shells": {"Hf 5d": {"electrons_per_atom": 2.9, "centre_eV": -3.8, "lower_mark_eV": -6.4, "upper_mark_eV": -0.9}, "Mn 3d": {"electrons_per_atom": 5.4, "centre_eV": -2.88, "lower_mark_eV": -5.1, "upper_mark_eV": -1.1}, "Pt 5d": {"electrons_per_atom": 9.0, "centre_eV": -3.5, "lower_mark_eV": -5.9, "upper_mark_eV": -1.1}}, "states_at_the_fermi_level_per_eV_per_atom": 0.68, "mean_states_per_eV_per_atom_in_ranges_from_the_fermi_level": {"−1.5 to 0 eV": 0.9, "−0.3 to 0 eV": 0.77, "0 to 0.3 eV": 0.51, "0 to 1.5 eV": 0.19}, "shares_at_the_fermi_level_percent": {"Pt 5d": 82, "Mn 3d": 4, "Hf 5d": 4, "the rest": 10}, "states_at_the_fermi_level_per_eV_per_atom_of_its_element": {"Hf 5d": 0.21, "Mn 3d": 0.21, "Pt 5d": 0.74}}, "ground_state": {"method": "r²SCAN", "program": "our DFT code", "energy_above_hull_meV_per_atom": 0, "magnetic_order": "ferromagnetic"}, "notes_on_the_results": {"notes": ["Within 1.5 eV of the Fermi level the density of states, per eV and atom and averaged over about 0.1 eV, is highest (1.18) at −1.35 eV. Within 1.5 eV of the Fermi level it is lowest (0.070) at +1.10 eV."]}, "run_times": {"this_property": ["Our DFT code, r²SCAN single point with density of states (8 atoms, 405 k-points, 2,601-point k-mesh for the density of states, spin-polarised): 32 s on 16 vCPUs (AMD EPYC)."]}}